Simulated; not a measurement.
{"film": "amorphous In₂O₃", "guest": "Ni", "charge": "+3", "method": "Plane-wave PAW DFT in our DFT code, at Γ, in fixed periodic cells with one added atom of the guest. Many starts were proposed by a learned potential, and r²SCAN found every structure here, with a cutoff of 330 eV, coarse grids and a held total spin. Energies are single points at those structures, with a free spin and the program's search for lower electronic states, in r²SCAN, r²SCAN+rVV10 and PBEsol at 570 eV, and in HSE06 and DD-PBE0 at 510 eV. (The cutoffs are smooth, and the program's warnings quote their upper ends, 10% higher.) Another method may prefer another site, spin or path than r²SCAN's. DD-PBE0 is PBE0 with 1/ε∞ of exact exchange, here 0.23. A full shell with a wide gap was tested for a magnetic state only in r²SCAN. There is no spin–orbit coupling, and no thermal or zero-point term. A cell's highest filled and lowest empty Kohn–Sham levels are given where they lie at the guest, shifted for its images, which can put them outside the gap.", "cells": "The film is modelled by 6 periodic cells, with no surface, which were chosen from 8 for a low energy and a wide gap. First the learned potential PET-MAD-S 1.6 quenched them from the melt at a median rate of about 60 K/ps, with springs to keep hot anions from pairing. r²SCAN, in an earlier build of our DFT code, then aged each by keeping whichever of over 100 local disturbances lowered it, and r²SCAN+rVV10 relaxed it to zero stress. This record uses 2 of them.", "check_against_measurements": "This film and charge haven't been checked. In the method's main check, which it missed, singly charged ions' barriers in SiO₂ and As₂Se₃ were about a quarter too low. Six looser comparisons were from 56% too low to 31% too high, and four disputed or doubtful measurements were missed by factors of 2 to 9.", "known_errors": "Cells' barriers scatter by a median 21% of their mean. A missed chain leaves a barrier too high, and a missed site too low. Searched twice as hard from another seed, 11 barriers under 2.8 eV moved by a mean of 7% (37% at worst). Higher ones are usually too high: 11 moved by a mean of 12% (39% at worst), mostly downwards. The RPA, at r²SCAN's structures, differed from 113 full shells' barriers by a mean of 4%, and VASP's r²SCAN from 14 barriers by 1%. In cells four times as large, 9 barriers at charge +1 moved by a mean of 1.4%, and 3 other saddles weren't found again. Real films have rarer and deeper traps, and other defects, than a few small cells do.", "film_alone": {"atoms_in_a_cell": {"In": 42, "O": 63}, "density_g_per_cm3": 7.13, "r²SCAN_permittivity_at_Γ_as_a_median_of_three_cells": {"static": 15.25, "optical": 4.4}, "gap_at_Γ_eV": {"r²SCAN": 1.14, "r²SCAN+rVV10": 1.1, "PBEsol": 0.56, "HSE06": 2.1, "DD-PBE0": 2.64}}, "definitions": "A cell's barrier is the highest top on the lowest chain of hops found that takes the guest from its lowest site to a site at least 10 Å away, and counts from the lowest site. The search, in r²SCAN, pulled the guest from the low sites in many directions, ran elastic bands between some of them, converged the saddles that mattered, and relaxed to both sides of each. The other methods were run only at the first site and r²SCAN's one or two highest tops, so they can miss their own highest. It's that atom's own barrier, with no field and no other defect. The charge is the whole cell's, and the barrier has no correction for its images. The film's strain energy is that of its atoms as they stand, with the guest taken away, over the untouched film. Its lasting change compares the last site with the first, each emptied and relaxed. Two of the film's atoms count as bonded up to 0.33 Å over their covalent radii's sum, unless both are Si, Ge, B or P and they share two or more N, O or C neighbours. A bond is listed as broken or made only if their distance also changes by over 0.5 Å, and a metal's contacts with metals, Si or Ge aren't listed.", "this_charge's_mean_energy_over_the_stablest_at_mid-gap_eV": {"r²SCAN": 0.0, "HSE06": 0.0}, "mean_barrier_eV": {"r²SCAN": 3.5, "r²SCAN+rVV10": 3.51, "PBEsol": 3.79, "HSE06": 3.05, "DD-PBE0": 3.1}, "methods_spread_percent_of_r²SCAN's": 21, "methods_agree_on_the_cells'_order": true, "rates": {"about": "log₁₀ of the rate a second of such a move, from each method's mean barrier, with an assumed prefactor of 10¹³ a second, no field, and the film and the charge unchanged. An error of 0.2 eV is 1.5 powers of ten at 400 °C.", "100 °C": {"r²SCAN": -34.3, "r²SCAN+rVV10": -34.4, "PBEsol": -38.2, "HSE06": -28.2, "DD-PBE0": -28.9, "r²SCAN's_slowest_and_fastest_cells": [-51.7, -16.8]}, "400 °C": {"r²SCAN": -13.2, "r²SCAN+rVV10": -13.3, "PBEsol": -15.4, "HSE06": -9.8, "DD-PBE0": -10.2, "r²SCAN's_slowest_and_fastest_cells": [-22.8, -3.5]}}, "by_cell": {"cell 1": {"search": "9 paths that a learned potential proposed, 478 pulls and 24 bands met 241 sites and 64 converged saddles, in 18,776 force calls, of which the last 773 gained little or nothing.", "barrier_eV": {"r²SCAN": 2.21, "r²SCAN+rVV10": 2.21, "PBEsol": 2.01, "HSE06": 2.24, "DD-PBE0": 2.24}, "r²SCAN": {"lowest_site": {"film's_bonds_changed": {"broken": {"In–O": 9}, "made": {"In–O": 6}}, "neighbours_Å": "O 1.80, O 1.86, O 1.91, O 1.94, O 2.00", "guest's_Bader_charge_e": 1.34, "cell's_moment_μB": 1.0, "guest's_Hirshfeld_moment_μB": 0.84, "film's_strain_energy_eV": 4.73, "atoms_within_3.6_Å_of_the_guest_xyz": "O 1.23 -0.60 -1.17; O -1.35 0.59 1.13; O 0.20 1.69 -0.87; O -0.75 -1.78 0.13; O 1.51 0.33 1.26; In -2.16 1.37 -0.66; In 0.30 -0.53 2.80; In 2.42 -1.48 0.46; In -0.02 -2.19 -1.89; O -2.26 -0.45 -1.80; In 1.61 1.15 -2.40; O 1.24 -2.32 2.09; In -2.79 -2.10 -0.53; In -1.24 2.54 2.21; O 1.41 -3.24 -0.66"}, "highest_top": {"distance_from_the_lowest_site_Å": 9.6, "film's_bonds_changed_since_then": {"broken": {"In–O": 10}, "made": {"In–O": 9}}, "neighbours_Å": "O 1.73, O 1.74, O 1.85", "guest's_Bader_charge_e": 1.26, "cell's_moment_μB": 1.0, "guest's_Hirshfeld_moment_μB": 0.83, "lowest_empty_level": {"over_the_film's_valence_edge_eV": -0.0, "share_on_the_guest": 0.39}, "film's_strain_energy_eV": 4.85, "atoms_within_3.6_Å_of_the_guest_xyz": "O 1.69 0.30 0.14; O -1.72 -0.17 0.17; O -0.03 -0.17 -1.84; O 1.01 -1.61 1.69; In 1.90 -1.95 -0.06; In -2.00 0.49 -1.90; In 1.42 0.29 2.60; O -0.46 2.88 -0.64; O -0.74 -0.12 2.98; O 0.55 -2.96 -1.49; In -2.65 0.90 2.01; In 0.14 3.31 1.34"}, "hops": [{"top_eV": 0.84, "neighbours_at_the_top_Å": "O 1.78, O 1.83, O 1.83, O 1.91", "next_site_eV": 0.16, "neighbours_there_Å": "O 1.88, O 1.88, O 1.89, O 1.89, O 1.96", "guest_moves_Å": 1.3, "film's_largest_move_Å": 1.6, "lesser_sites_passed": 1}, {"top_eV": 1.26, "top_is": "the highest point of a pull or a band, as no saddle converged", "neighbours_at_the_top_Å": "O 1.79, O 1.83, O 1.86, O 1.87", "next_site_eV": 0.43, "neighbours_there_Å": "O 1.80, O 1.84, O 1.90, O 1.95, O 1.99", "guest_moves_Å": 1.2, "film's_largest_move_Å": 1.3}, {"top_eV": 1.52, "neighbours_at_the_top_Å": "O 1.78, O 1.83, O 1.89, O 2.10, O 2.37, O 2.44", "next_site_eV": 0.31, "neighbours_there_Å": "O 1.83, O 1.86, O 1.90, O 1.97, O 2.09, In 2.57", "guest_moves_Å": 4.3, "film's_largest_move_Å": 1.9, "lesser_sites_passed": 7}, {"top_eV": 2.03, "neighbours_at_the_top_Å": "O 1.82, O 1.84, O 1.90, O 1.94, In 2.60", "next_site_eV": 1.22, "neighbours_there_Å": "O 1.88, O 1.89, O 1.89, O 1.89, O 2.02, In 2.59", "guest_moves_Å": 3.2, "film's_largest_move_Å": 0.8, "lesser_sites_passed": 4}, {"top_eV": 1.87, "neighbours_at_the_top_Å": "O 1.78, O 1.84, O 1.85, O 1.92, In 2.53", "next_site_eV": 1.04, "neighbours_there_Å": "O 1.79, O 1.83, O 1.84, O 1.88, In 2.55", "guest_moves_Å": 3.0, "film's_largest_move_Å": 1.3, "lesser_sites_passed": 4}, {"top_eV": 2.21, "neighbours_at_the_top_Å": "O 1.73, O 1.74, O 1.85", "next_site_eV": 0.86, "neighbours_there_Å": "O 1.85, O 1.86, O 1.90, O 1.94, O 2.03", "guest_moves_Å": 2.1, "film's_largest_move_Å": 1.8, "lesser_sites_passed": 2}], "film's_bonds_changed_at_the_end": {"broken": {"In–O": 3}, "made": {"In–O": 3}}, "lasting_change_in_the_film_eV": 0.0}}, "cell 2": {"search": "15 paths that a learned potential proposed, 976 pulls and 24 bands met 643 sites and 101 converged saddles, in 46,970 force calls, of which the last 10,155 gained little or nothing. It had gone on from a lower site that was found after it first ended.", "barrier_eV": {"r²SCAN": 4.79, "r²SCAN+rVV10": 4.81, "PBEsol": 5.56, "HSE06": 3.85, "DD-PBE0": 3.96}, "r²SCAN": {"lowest_site": {"film's_bonds_changed": {"broken": {"In–O": 36}, "made": {"In–O": 38}}, "neighbours_Å": "O 1.80, O 1.87, O 1.87, O 1.88, O 1.89, O 1.92", "guest's_Bader_charge_e": 1.54, "cell's_moment_μB": 0.99, "film's_strain_energy_eV": 6.05, "atoms_within_3.6_Å_of_the_guest_xyz": "O -0.42 -0.04 -1.75; O 0.49 0.14 1.80; O 0.58 -1.77 0.14; O -0.47 1.82 -0.09; O 1.69 0.62 -0.59; O -1.82 -0.48 0.39; In 1.09 2.17 1.38; In 0.50 1.80 -2.25; In -1.39 -0.47 2.59; In -2.60 -0.11 -1.72; In 2.50 -1.73 -0.78; In 1.56 -1.77 2.27; In -0.58 -3.13 -1.04; In -2.36 2.48 0.57; O 3.20 -1.05 1.15; In 0.48 -1.24 -3.34"}, "highest_top": {"distance_from_the_lowest_site_Å": 7.4, "film's_bonds_changed_since_then": {"broken": {"In–O": 20}, "made": {"In–O": 22}}, "neighbours_Å": "O 1.91, O 2.04, O 2.06, O 2.33, O 2.35, In 2.64", "guest's_Bader_charge_e": 1.22, "cell's_moment_μB": 1.0, "guest's_Hirshfeld_moment_μB": 1.64, "highest_filled_level": {"over_the_film's_valence_edge_eV": -0.43, "share_on_the_guest": 0.27}, "film's_strain_energy_eV": 5.02, "atoms_within_3.6_Å_of_the_guest_xyz": "O 1.56 0.39 1.03; O -1.15 0.68 1.54; O -1.51 -0.97 -1.00; O -0.96 1.69 -1.28; O 0.72 -2.22 0.25; In 0.33 -1.79 -1.91; O 1.36 0.08 -2.44; In -0.06 2.47 1.49; In -2.88 -0.25 0.52; In -1.76 0.37 -2.73; In 2.20 -1.41 2.05; O -2.06 -1.83 1.91; In 2.76 2.01 0.80; O 1.10 3.38 -0.02"}, "hops": [{"top_eV": 1.73, "top_is": "the highest point of a pull or a band, as no saddle converged", "neighbours_at_the_top_Å": "O 1.77, O 1.85, O 1.89, O 1.89, O 2.34", "next_site_eV": 0.28, "neighbours_there_Å": "O 1.80, O 1.86, O 1.97, O 1.98, O 2.01, O 2.21", "guest_moves_Å": 0.0, "film's_largest_move_Å": 0.3, "lesser_sites_passed": 2}, {"top_eV": 4.52, "top_is": "the highest point of a pull or a band, as no saddle converged", "neighbours_at_the_top_Å": "O 1.76, O 1.81, O 1.82, O 1.97, O 2.26", "next_site_eV": 1.06, "neighbours_there_Å": "O 1.84, O 1.85, O 1.89, O 1.91, O 2.05", "guest_moves_Å": 3.5, "film's_largest_move_Å": 2.3, "lesser_sites_passed": 5}, {"top_eV": 4.55, "top_is": "the highest point of a pull or a band, as no saddle converged", "neighbours_at_the_top_Å": "O 1.79, O 1.83, O 1.86, O 2.15", "next_site_eV": 1.77, "neighbours_there_Å": "O 1.83, O 1.86, O 1.86, O 1.92, O 2.15", "guest_moves_Å": 1.5, "film's_largest_move_Å": 2.7, "lesser_sites_passed": 9}, {"top_eV": 4.79, "neighbours_at_the_top_Å": "O 1.91, O 2.04, O 2.06, O 2.33, O 2.35, In 2.64", "next_site_eV": 2.17, "neighbours_there_Å": "O 1.91, O 1.92, O 1.93, O 1.93, O 2.05", "guest_moves_Å": 3.6, "film's_largest_move_Å": 2.2, "lesser_sites_passed": 6}, {"top_eV": 4.21, "neighbours_at_the_top_Å": "O 1.75, O 1.75, O 1.79", "next_site_eV": 2.07, "neighbours_there_Å": "O 1.86, O 1.89, O 1.95, O 1.95, O 2.06, O 2.30", "guest_moves_Å": 2.4, "film's_largest_move_Å": 2.1, "lesser_sites_passed": 2}, {"top_eV": 4.3, "neighbours_at_the_top_Å": "O 1.82, O 1.83, O 1.87, O 1.93, O 2.30", "next_site_eV": 3.94, "neighbours_there_Å": "O 1.84, O 1.86, O 1.92, O 1.92, O 2.07, In 2.60", "guest_moves_Å": 2.2, "film's_largest_move_Å": 1.3}], "film's_bonds_changed_at_the_end": {"broken": {"In–O": 28}, "made": {"In–O": 27}}, "lasting_change_in_the_film_eV": -0.5}}}, "doubts": ["Some of these results are doubtful; see the notes after them."], "notes_on_the_results": {"doubts": ["The search in cell 1 was still finding lower chains or sites near its end.", "At the lowest site in cell 2, in r²SCAN, r²SCAN+rVV10, PBEsol, HSE06 and DD-PBE0, an electron lies in the film, away from the guest.", "At the lowest site in cell 2, the program questions the state or energy in HSE06 and DD-PBE0 (gap_may_close).", "At the highest top in cell 2, in r²SCAN, r²SCAN+rVV10, PBEsol, HSE06 and DD-PBE0, much of the spin lies in the film, away from the guest."]}, "run_times": ["further relaxations at one charge, in r²SCAN at the searches' cutoff, in our DFT code, 2 runs (106 atoms): 163 to 189 s each on one H100.", "a stretch of the search for hops, in r²SCAN at the searches' cutoff, in our DFT code, 10 runs (106 atoms): 843 to 3,337 s each on one H100.", "searches for saddles and their ends with a learned potential, and not DFT, 6 runs (106 atoms): 346 to 644 s each on one shared H100.", "saddles from proposed paths, in r²SCAN at the searches' cutoff, in our DFT code, 3 runs (106 atoms): 481 to 677 s each on one H100.", "bands that could complete a lower chain, in r²SCAN at the searches' cutoff, in our DFT code, 4 runs (106 atoms): 44 to 155 s each on one H100.", "single points in r²SCAN, with the search for lower states, in our DFT code, 9 runs (105 to 106 atoms): 89 to 1,019 s each on 8 vCPUs (AMD EPYC 9755, Intel Xeon 6975P-C).", "single points in r²SCAN, then r²SCAN+rVV10, then PBEsol, with the search for lower states, in our DFT code, 5 runs (106 atoms): 309 to 618 s each on 8 vCPUs (AMD EPYC 9755, Intel Xeon 6975P-C).", "single points in HSE06, then DD-PBE0, with the search for lower states, in our DFT code, 5 runs (106 atoms): 35 to 47 s each on one H100.", "relaxations of the film with the guest taken out, in r²SCAN at the searches' cutoff, in our DFT code, 3 runs (105 atoms): 262 to 646 s each on 4 vCPUs (AMD EPYC 9755)."]}